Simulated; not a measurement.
{"formula": "Na6W6O19(SeO3)2", "space_group": "C2", "property": "Bader charges", "method": {"name": "r²SCAN, with Bader's analysis of the density", "program": "our DFT code", "known_error": "In our tests on over 100 crystals, our DFT code's and VASP's mean charges of an element differed by 0.01 e in the median, and by about 0.3 e at most, in perchlorates, where our DFT code's match a calculation with all the electrons."}, "notes": ["Sites are numbered by element in the order of the structure's list, and are given only where an element's atoms differ by 0.05 e or more.", "A Bader charge is not an oxidation state: in a salt it's usually smaller, and in an alloy it also counts how the atoms share the space.", "Our own script averages the atoms' charges, and gives any maximum of the density on a bond between two like atoms of a non-metal or metalloid to those atoms.", "The values leave out spin–orbit coupling.", "The remaining notes are on the crystal's structure and ground state.", "The gap in r²SCAN is typically 20 to 30% too narrow, by our tests.", "With spin–orbit coupling a gap in r²SCAN is usually too narrow, so it needn't be nearer the real one than the gap without."], "caution": "The crystal's structure or ground state is in some doubt; see the notes after the results.", "structure": {"cell": {"a": 42.282, "b": 7.267, "c": 6.753, "beta": 98.68}, "sites": [["Na", "4c", 0.037, 0.0014, 0.3175], ["Na", "4c", 0.0372, 0.5027, 0.2725], ["Na", "4c", 0.1157, 0.5021, 0.0087], ["Na", "4c", 0.1778, 0.5, 0.7589], ["Na", "4c", 0.1824, 0.2192, 0.2553], ["Na", "4c", 0.2484, 0.4442, 0.5503], ["W", "4c", 0.0454, 0.2522, 0.8035], ["W", "4c", 0.0452, 0.7527, 0.8033], ["W", "4c", 0.1078, 0.2551, 0.5283], ["W", "4c", 0.1081, 0.74, 0.5312], ["W", "4c", 0.1814, 0.0003, 0.7279], ["W", "4c", 0.2483, 0.7272, 0.969], ["Se", "4c", 0.1143, 0.0024, 0.0032], ["Se", "4c", 0.1892, 0.6422, 0.2688], ["O", "4c", 0.0054, 0.2991, 0.7242], ["O", "4c", 0.0052, 0.7058, 0.7251], ["O", "4c", 0.0441, 0.0023, 0.7055], ["O", "4c", 0.0475, 0.1991, 0.0569], ["O", "4c", 0.0476, 0.8055, 0.057], ["O", "4c", 0.0601, 0.5022, 0.8506], ["O", "4c", 0.065, 0.2962, 0.5283], ["O", "4c", 0.065, 0.7082, 0.5332], ["O", "4c", 0.1008, 0.1883, 0.8496], ["O", "4c", 0.1014, 0.8156, 0.8521], ["O", "4c", 0.1017, 0.0005, 0.4857], ["O", "4c", 0.112, 0.6864, 0.2877], ["O", "4c", 0.1138, 0.3096, 0.2877], ["O", "4c", 0.1193, 0.4992, 0.6438], ["O", "4c", 0.1522, 0.1875, 0.6405], ["O", "4c", 0.1514, 0.8141, 0.6404], ["O", "4c", 0.1541, 0.0097, 0.9985], ["O", "4c", 0.1729, 0.5006, 0.084], ["O", "4c", 0.1948, 0.4956, 0.4629], ["O", "4c", 0.2013, 0.003, 0.521], ["O", "4c", 0.2061, 0.8023, 0.8767], ["O", "4c", 0.2092, 0.1593, 0.8936], ["O", "4c", 0.23, 0.6708, 0.2366], ["O", "4c", 0.2398, 0.2471, 0.2677], ["O", "4c", 0.2408, 0.4644, 0.9255]], "relaxed_in": "r²SCAN", "starting_structure": "a measured one from the Crystallography Open Database"}, "values": {"mean_charges_e": {"Na": 0.9, "W": 3.1, "Se": 2.08, "O": -1.13}, "charges_of_unlike_sites_e": {"W1": 3.05, "W2": 3.05, "W3": 3.1, "W4": 3.11, "W5": 3.14, "W6": 3.15, "O1": -1.0, "O2": -1.0, "O3": -1.2, "O4": -1.03, "O5": -1.03, "O6": -1.21, "O7": -1.15, "O8": -1.15, "O9": -1.21, "O10": -1.21, "O11": -1.15, "O12": -0.97, "O13": -0.99, "O14": -1.22, "O15": -1.17, "O16": -1.16, "O17": -1.18, "O18": -1.22, "O19": -1.22, "O20": -1.02, "O21": -1.16, "O22": -1.17, "O23": -1.19, "O24": -1.04, "O25": -1.17}, "mean_basin_volumes_Å3": {"Na": 8.8, "W": 9.1, "Se": 14.9, "O": 15.0}}, "ground_state": {"method": "r²SCAN", "program": "our DFT code", "energy_above_hull_meV_per_atom": 0, "magnetic_order": "none"}, "notes_on_the_results": {"notes": ["The remaining notes are on the crystal's structure and ground state.", "The ground state's band edges weren't searched for again with spin–orbit coupling, so its gap with that may be too wide."]}, "run_times": {"this_property": ["Our DFT code, r²SCAN single point with Bader charges (78 atoms, 40 k-points): 65 s on 16 vCPUs (AMD EPYC)."]}}